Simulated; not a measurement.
{"formula": "CaY3Mg6", "space_group": "P2_1/m", "property": "magnetic ground state among collinear orders", "method": {"name": "r²SCAN", "program": "dft", "known_error": "On metals with no moment on V to Ni or in an f shell in our tests, it told rightly whether a magnet has a net moment or is an antiferromagnet in 4 of 7, gave moments to 7 of 18 that have no magnetic order, and made weak magnets' moments several times too large. Its competing phases and elements may have used any of our builds. Put on one zero, their energies agreed within 0.13 meV per atom in nine of ten, but about one magnetic run in fifty ended in another state."}, "notes": ["The moments are spins alone, and a site's is that within a sphere whose radius is about 0.4 of its atom's shortest bond.", "A label such as Y2 counts that element's sites, in the structure's order.", "The polarisation is averaged over about 0.1 eV."], "caution": "Some of these results are doubtful; see the notes after them.", "structure": {"cell": {"a": 9.346, "b": 5.334, "c": 11.364, "beta": 105.72}, "sites": [["Ca", "2e", 0.0518, 0.25, 0.3941], ["Y", "2e", 0.2499, 0.25, 0.9964], ["Y", "2e", 0.4596, 0.25, 0.6053], ["Y", "2e", 0.6445, 0.25, 0.2009], ["Mg", "2e", 0.1513, 0.25, 0.701], ["Mg", "2e", 0.3421, 0.25, 0.2933], ["Mg", "2e", 0.5597, 0.25, 0.9009], ["Mg", "2e", 0.7496, 0.25, 0.504], ["Mg", "2e", 0.8542, 0.25, 0.8051], ["Mg", "2e", 0.95, 0.25, 0.0943]], "relaxed_in": "r²SCAN", "starting_structure": "a calculated one from the Alexandria database"}, "values": {"magnetic_order": "ferromagnetic", "kind_of_order_is_decided_in_this_method": false, "net_moment_μB_per_formula_unit": 0.72, "magnetisation_T": 0.031, "site_moments_μB": {"Y2": 0.18, "Y3": 0.11}, "spin_polarisation_at_fermi_level_percent": 3, "list_of_orders": [{"order": "parallel spins", "energy_meV_per_magnetic_atom": 0}, {"order": "spins opposed in none of the Y2–Y2 pairs at 3.79 Å, half of the Y3–Y3 pairs at 5.34 Å and none of the Y2–Y3 pairs at 7.76 Å", "energy_meV_per_magnetic_atom": 0.5}, {"order": "spins opposed in none of the Y2–Y2 pairs at 3.79 Å, none of the Y3–Y3 pairs at 5.34 Å and all of the Y2–Y3 pairs at 7.76 Å", "energy_meV_per_magnetic_atom": 0.7}]}, "ground_state": {"method": "r²SCAN", "program": "dft", "energy_above_hull_meV_per_atom": 41}, "notes_on_the_results": {"notes": ["By their coarse meshes of k-points, the list's energies can be several meV off.", "The magnetic order is undecided, since the lowest states are too close to rank with confidence. One of them has opposed spins and no net moment, and the values are for another. DFT often gives a metal weak moments that the real one lacks, so this one's may not be real.", "This is the lowest state found from ten collinear starts. The list's distances and energies, per magnetic atom, are from rougher runs with fewer k-points, on the structure relaxed from parallel spins. With the full k-points, and relaxed only where that promised a gain, the best other state lies 2.4 meV per magnetic atom higher. The list leaves out further states, from +2.8 up. The atoms that count as magnetic here are 2/3 of the Y."]}}